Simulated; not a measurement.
{"formula": "CsNa3U4Mo2O20", "space_group": "P-1", "property": "refractive index and optical absorption", "method": {"name": "r²SCAN with spin–orbit coupling, by independent particles, with the shift that would give HSE06's gap without the coupling, and without excitons, local fields or phonons", "program": "dft", "known_error": "In our tests it missed 15 measured gaps of compounds of Tl, Pb or Bi by 0.4 eV on average, mostly too low, and eight refractive indices were 4% too high."}, "notes": ["Each transition is smeared by 0.1 eV, which limits how well an onset is placed.", "The onsets share the error of HSE06's gap.", "The remaining notes are on the crystal's structure and ground state.", "Where empty 5f levels set the gap, that in r²SCAN can be far narrower than a hybrid functional's, and we haven't tested it against measurement.", "With spin–orbit coupling a gap in r²SCAN is usually too narrow, so it needn't be nearer the real one than the gap without."], "caution": "Some of these results are doubtful; see the notes after them.", "structure": {"cell": {"a": 6.509, "b": 6.915, "c": 11.394, "alpha": 84.61, "beta": 76.43, "gamma": 80.3}, "sites": [["Cs", "1a", 0, 0, 0], ["Na", "1b", 0, 0, 0.5], ["Na", "2i", 0.0559, 0.4773, 0.6663], ["U", "2i", 0.462, 0.7641, 0.2454], ["U", "2i", 0.4932, 0.258, 0.4345], ["Mo", "2i", 0.3928, 0.3214, 0.1008], ["O", "2i", 0.1249, 0.4041, 0.116], ["O", "2i", 0.1741, 0.7703, 0.3002], ["O", "2i", 0.1978, 0.3081, 0.4675], ["O", "2i", 0.2129, 0.7871, 0.6084], ["O", "2i", 0.2528, 0.2474, 0.8149], ["O", "2i", 0.4085, 0.0635, 0.1289], ["O", "2i", 0.4379, 0.6618, 0.0521], ["O", "2i", 0.4565, 0.4214, 0.6033], ["O", "2i", 0.4653, 0.9574, 0.3929], ["O", "2i", 0.4837, 0.3895, 0.2271]], "relaxed_in": "r²SCAN", "starting_structure": "a calculated one from the Materials Project"}, "values": {"refractive_index_at_long_wavelengths": 1.93, "electronic_permittivity": 3.73, "refractive_index_at_589_nm": 1.99, "refractive_index_at_589_nm_by_polarisation": {"at 10° from c": 1.98, "at 18° from a": 1.99, "at 17° from b": 2.0}, "birefringence_at_long_wavelengths": 0.036, "birefringence_at_589_nm": 0.021, "abbe_number": 20, "onset_of_direct_absorption_at_1_per_μm_eV": 3.29, "onset_above_band_gap_eV": 0.06, "onset_of_direct_absorption_at_10_per_μm_eV": 3.8, "direct_absorption_at_589_nm_per_μm": 0, "efficiency_of_an_ideal_solar_cell_0.5_μm_thick_by_direct_absorption_percent": 2.1}, "ground_state": {"method": "r²SCAN", "program": "dft", "energy_above_hull_meV_per_atom": 0, "magnetic_order": "none"}, "notes_on_the_results": {"notes": ["Every transition is moved up by 1.51 eV, which without the coupling would make the least direct gap 3.69 eV, as in HSE06. The coupling narrows r²SCAN's least direct gap by 0.46 eV, to 1.73 eV, which the shift makes 3.24 eV. It narrows r²SCAN's band gap by 0.43 eV, and the same change turns the 3.66 eV in HSE06 into 3.23 eV.", "Some polarisation reaches 1 per μm at 3.24 eV, and at 4.49 eV all of them do, a spread of 1.25 eV. The first polarisation lies at 10° from b and the last nearly perpendicular to the bc plane, 89° apart.", "Up to 10 eV, the mean ε₂, smoothed, has peaks of 2.9 at 6.4 eV and 3.4 at 8.8 eV.", "Without the coupling, by the same functional and shift, absorption would reach 1 per μm at 3.77 eV, which is 0.11 eV above its band gap of 3.66 eV; the spread between polarisations would be 0.74 eV; the index at 589 nm would be 1.99; the Abbe number would be 21.5; a film's efficiency would be 0.4%.", "With an empty 5f shell, the real absorption can begin far under HSE06's gap. UO₃'s begins about 1 eV under it (Wei et al., Chem. Sci. 16, 6744, 2025), and uranyl salts absorb from 2.5 eV (Skrodzki et al., Sci. Rep. 8, 11629, 2018), though our HSE06 gives UO₂F₂ a gap of 5.0 eV. r²SCAN misplaces the f levels of uranium, so the transitions from or to them are unreliable.", "A uranyl group also absorbs light from about 2.5 eV (Skrodzki et al., 2018, Sci. Rep. 8, 11629), by an excitation within the group, which a band gap leaves out."]}, "run_times": {"this_property": ["r²SCAN single point (30 atoms, 24 k-points): 27 s on 16 vCPUs (AMD EPYC).", "HSE06 single point with band energies (30 atoms, 24 k-points, bands at 7 k-points): 5.2 min on 32 vCPUs (AMD EPYC).", "r²SCAN+SOC single point with band energies (30 atoms, 24 k-points, with a search for the band edges over many further k-points): 31 min on 16 vCPUs (AMD EPYC).", "r²SCAN+SOC single point with independent-particle optics (30 atoms, 24 k-points, 192-point k-mesh for the optics, 316 empty bands): 60 min on 32 vCPUs (AMD EPYC).", "r²SCAN single point with independent-particle optics, 2 runs (30 atoms, 158 empty bands): 3.5 min (24 k-points, 192-point k-mesh for the optics) and 8.0 min (32 k-points) on 16 vCPUs (AMD EPYC).", "Together these used 46 vCPU-hours."]}}